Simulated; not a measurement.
{"formula": "Mg8ZnAl2", "space_group": "Immm", "property": "Bader charges", "method": {"name": "r²SCAN, with Bader's analysis of the density", "program": "our DFT code", "known_error": "In our tests on over 100 crystals, our DFT code's and VASP's mean charges of an element differed by 0.01 e in the median, and by about 0.3 e at most, in perchlorates, where our DFT code's match a calculation with all the electrons."}, "notes": ["Sites are numbered by element in the order of the structure's list, and are given only where an element's atoms differ by 0.05 e or more.", "A Bader charge is not an oxidation state: in a salt it's usually smaller, and in an alloy it also counts how the atoms share the space.", "Our own script averages the atoms' charges, and gives any maximum of the density on a bond between two like atoms of a non-metal or metalloid to those atoms.", "Electrons between the atoms, as in an electride, count as an atom's unless the density has a maximum there."], "structure": {"cell": {"a": 4.853, "b": 6.509, "c": 14.415}, "sites": [["Mg", "4g", 0, 0.2568, 0], ["Mg", "4i", 0, 0, 0.1798], ["Mg", "8l", 0, 0.2372, 0.3574], ["Zn", "2b", 0, 0.5, 0.5], ["Al", "4j", 0.5, 0, 0.3188]], "relaxed_in": "r²SCAN", "starting_structure": "a calculated one from the Alexandria database"}, "values": {"mean_charges_e": {"Mg": 1.34, "Zn": -3.45, "Al": -3.65}, "charges_of_unlike_sites_e": {"Mg1": 1.36, "Mg2": 1.24, "Mg3": 1.39}, "mean_basin_volumes_Å3": {"Mg": 8.8, "Zn": 48.7, "Al": 54.3}}, "ground_state": {"method": "r²SCAN", "program": "our DFT code", "energy_above_hull_meV_per_atom": 45, "magnetic_order": "none"}, "run_times": {"this_property": ["Our DFT code, r²SCAN single point with Bader charges (11 atoms, 432 k-points): 12 s on 16 vCPUs (AMD EPYC)."]}}